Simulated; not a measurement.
{"series": "V through sheets with a six-atom hole (one ring) whose 6 rim atoms each carry one H", "what_changes": "the sheet", "about": "These values are gathered from the members' own records, and the series may have further members that aren't given here. A pair of members is compared in the methods that have both. The methods disagree on it if two put it in opposite orders, each by more than any stated margin, and it's otherwise too close to tell if one is within that margin. Signs are counted likewise. A percentage is null where the mean size is within the margin. Agreement between methods doesn't show that they're right.", "quantities": [{"quantity": "the barrier for one neutral atom to pass through, from where it lands on the upper face (0 where it falls into the opening; a low one can hide a deep trap, as it leaves out the energy to get away), in eV", "methods_and_checks": ["Plane-wave PAW DFT in our DFT code, on a neutral, free-standing sheet. r²SCAN+rVV10 (in TaS₂ and NbS₂, rev-vdW-DF2) relaxed the minima and paths, which the learned potential PET-MAD-S 1.6 proposed, and the other functionals are single points at its structures. The barriers are unchecked, as we found no measured one for a metal's passage through a known opening. Against related measurements, mostly on supported sheets or bulk crystals, r²SCAN+rVV10 missed two of our marks. Taking a top under the free atom's energy plus 0.3 eV as passable, it gave 4 of 5 reported outcomes (3 of them inferred with DFT's help), but not the only one that was blocked, Au at bilayer silica. For K on graphene it gave a binding 46% (0.46 eV) stronger, and a height just over 7% lower, than those on graphite, against marks of 25% and 7%. It met our marks on 6 bond lengths in graphene's holes (1.2% off on average; 4 are EXAFS fits of N-doped carbon powders) and on adatoms' sites and magnetism (5 of 6 right, but not Co's site). The search can miss a lower path or minimum. A second one, with other random starts and twice the effort, moved 5 of 58 random cases' barriers by over 0.1 eV: one down by 0.4 eV (53%), and four up by 8 to 14%. Another learned potential led DFT to a barrier over 0.1 eV lower in 2 of 27 (by 4 to 5%), and to such a deeper minimum in 1 of 28 (by 7% of its binding). Cells about twice as large moved 10 barriers by 0.05 eV on average (1.5% of their mean, but 45% of the smallest), and their binding energies by up to 7%, though the cases that depend most on the k-mesh weren't among them. In 4 cases VASP, on the same structures, differed by up to 0.02 eV in the barrier (at most 8%) and up to 0.13 eV in the binding energy (29% of that one)."], "members": [{"member": "graphene", "r²SCAN+rVV10": 1.21, "HSE06+rVV10": 1.48, "rev-vdW-DF2": 1.03, "RPBE": 1.03}, {"member": "monolayer h-BN", "r²SCAN+rVV10": 0.58, "HSE06+rVV10": 0.6, "rev-vdW-DF2": 0.55, "RPBE": 0.52}], "agreement": {"margin": 0.1, "all methods": {"on_each_member's_sign": {"agree": 2, "disagree": 0}, "on_each_pair's_order": {"agree": 1, "disagree": 0}}, "HSE06+rVV10 against r²SCAN+rVV10": {"on_each_member's_sign": {"agree": 2, "disagree": 0}, "on_each_pair's_order": {"agree": 1, "disagree": 0}, "mean_difference": 0.145, "mean_absolute_difference_as_percent_of_the_mean_size": 16.2, "mean_absolute_difference_in_changes_between_members_as_percent_of_their_mean_size": 39.7}, "rev-vdW-DF2 against r²SCAN+rVV10": {"on_each_member's_sign": {"agree": 2, "disagree": 0}, "on_each_pair's_order": {"agree": 1, "disagree": 0}, "mean_difference": -0.105, "mean_absolute_difference_as_percent_of_the_mean_size": 11.7, "mean_absolute_difference_in_changes_between_members_as_percent_of_their_mean_size": 23.8}, "RPBE against r²SCAN+rVV10": {"on_each_member's_sign": {"agree": 2, "disagree": 0}, "on_each_pair's_order": {"agree": 1, "disagree": 0}, "mean_difference": -0.12, "mean_absolute_difference_as_percent_of_the_mean_size": 13.4, "mean_absolute_difference_in_changes_between_members_as_percent_of_their_mean_size": 19.0}}}, {"quantity": "the atom's binding energy in the deepest minimum that was found at the opening with the sheet's atoms in their places, from the free atom (positive where it binds), in eV", "methods_and_checks": ["Plane-wave PAW DFT in our DFT code, on a neutral, free-standing sheet. r²SCAN+rVV10 (in TaS₂ and NbS₂, rev-vdW-DF2) relaxed the minima and paths, which the learned potential PET-MAD-S 1.6 proposed, and the other functionals are single points at its structures. The barriers are unchecked, as we found no measured one for a metal's passage through a known opening. Against related measurements, mostly on supported sheets or bulk crystals, r²SCAN+rVV10 missed two of our marks. Taking a top under the free atom's energy plus 0.3 eV as passable, it gave 4 of 5 reported outcomes (3 of them inferred with DFT's help), but not the only one that was blocked, Au at bilayer silica. For K on graphene it gave a binding 46% (0.46 eV) stronger, and a height just over 7% lower, than those on graphite, against marks of 25% and 7%. It met our marks on 6 bond lengths in graphene's holes (1.2% off on average; 4 are EXAFS fits of N-doped carbon powders) and on adatoms' sites and magnetism (5 of 6 right, but not Co's site). The search can miss a lower path or minimum. A second one, with other random starts and twice the effort, moved 5 of 58 random cases' barriers by over 0.1 eV: one down by 0.4 eV (53%), and four up by 8 to 14%. Another learned potential led DFT to a barrier over 0.1 eV lower in 2 of 27 (by 4 to 5%), and to such a deeper minimum in 1 of 28 (by 7% of its binding). Cells about twice as large moved 10 barriers by 0.05 eV on average (1.5% of their mean, but 45% of the smallest), and their binding energies by up to 7%, though the cases that depend most on the k-mesh weren't among them. In 4 cases VASP, on the same structures, differed by up to 0.02 eV in the barrier (at most 8%) and up to 0.13 eV in the binding energy (29% of that one)."], "members": [{"member": "graphene", "r²SCAN+rVV10": 1.5, "HSE06+rVV10": 1.32, "rev-vdW-DF2": 1.72, "RPBE": 1.2}, {"member": "monolayer h-BN", "r²SCAN+rVV10": 0.81, "HSE06+rVV10": 0.52, "rev-vdW-DF2": 0.78, "RPBE": 0.3}], "agreement": {"margin": 0.1, "all methods": {"on_each_member's_sign": {"agree": 2, "disagree": 0}, "on_each_pair's_order": {"agree": 1, "disagree": 0}}, "HSE06+rVV10 against r²SCAN+rVV10": {"on_each_member's_sign": {"agree": 2, "disagree": 0}, "on_each_pair's_order": {"agree": 1, "disagree": 0}, "mean_difference": -0.235, "mean_absolute_difference_as_percent_of_the_mean_size": 20.3, "mean_absolute_difference_in_changes_between_members_as_percent_of_their_mean_size": 15.9}, "rev-vdW-DF2 against r²SCAN+rVV10": {"on_each_member's_sign": {"agree": 2, "disagree": 0}, "on_each_pair's_order": {"agree": 1, "disagree": 0}, "mean_difference": 0.095, "mean_absolute_difference_as_percent_of_the_mean_size": 10.8, "mean_absolute_difference_in_changes_between_members_as_percent_of_their_mean_size": 36.2}, "RPBE against r²SCAN+rVV10": {"on_each_member's_sign": {"agree": 2, "disagree": 0}, "on_each_pair's_order": {"agree": 1, "disagree": 0}, "mean_difference": -0.405, "mean_absolute_difference_as_percent_of_the_mean_size": 35.1, "mean_absolute_difference_in_changes_between_members_as_percent_of_their_mean_size": 30.4}}}]}